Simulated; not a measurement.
{"formula": "La3MgAlS7", "space_group": "P6_3", "property": "lattice thermal conductivity", "of": {"temperature_K": 600}, "method": {"name": "the phonons' Boltzmann equation with three-phonon, four-phonon and isotope scattering, and wave-like tunnelling between branches, on forces from r²SCAN", "program": "The DFT code, phono3py 4.13 and FourPhonon 1.3, with our own scripts for the force constants", "known_error": "In our test of r²SCAN near 300 K on 7 crystals with such strongly damped phonons, it was typically a factor of 1.4 from the measured value, and mostly too low."}, "notes": ["The crystal is taken as perfectly ordered, and any mixing of its elements on one kind of site, as in a solid solution, would usually lower the conductivity, and greatly if their masses differ widely.", "The conductivity is a mean over directions, for the perfect lattice as it is at 0 K, whether or not that survives to this temperature.", "The force constants were fitted to the forces in 58 randomly displaced supercells, with Born charges found by perturbation theory with r²SCAN.", "The strongest bonds set the cubic forces' share, which says little of a loosely held atom.", "The carriers' medians are weighted by the heat that each mode carries, and that of the free path needn't be the product of the other two. These medians follow whichever modes still carry the heat, so more scattering can raise them.", "Branches are counted from the lowest at each wavevector.", "The phonons' mesh has 225 wavevectors, and a listed mode's share of the heat is that of all its equivalent wavevectors together. The modes nearest Γ also stand for the longer waves that the mesh misses, so their shares, and those of the lowest frequencies, depend on the mesh.", "Tunnelling between branches is in the conductivity, and is left out of the shares of the heat and of the medians.", "The grains' walls are taken to scatter every phonon. The values by axis within one grain have the bulk crystal's tunnelling.", "An element's sites are numbered in the order in which the structure lists them.", "Wavevectors q are in the reciprocal axes of the conventional cell.", "The remaining notes are on the crystal's structure and ground state.", "The gap in r²SCAN is typically 20 to 30% too narrow, by our tests."], "caution": "Some of these results are doubtful; see the notes after them.", "values": {"conductivity_W_per_m_K": 1.2, "conductivity_by_axis_W_per_m_K": {"a": 0.99, "b": 0.99, "c": 1.6}, "isotopically_pure_conductivity_W_per_m_K": 1.2, "conductivity_in_100_nm_grains_W_per_m_K": 0.97, "conductivity_by_axis_within_one_100_nm_grain_W_per_m_K": {"a": 0.81, "b": 0.81, "c": 1.3}, "frequency_below_which_heat_is_carried_in_100_nm_grains_cm-1": {"50%": 41, "90%": 154}, "percent_of_heat_by_the_lowest_three_branches_in_100_nm_grains": 68, "lattice_thermal_diffusivity_mm2_per_s": 0.68, "isochoric_heat_capacity_MJ_per_m3_K": 1.74, "heat_carriers": {"median_free_path_nm": 22, "median_speed_km_per_s": 2.5, "median_lifetime_ps": 6.9, "percent_of_heat_capacity_that_carries_half_the_heat": 0.39}, "frequency_below_which_heat_is_carried_cm-1": {"50%": 37, "90%": 128}, "percent_of_heat_by_frequency_cm-1": {"0 to 25": 22, "25 to 50": 49, "50 to 75": 10, "75 to 100": 5, "100 to 125": 3, "125 to 150": 3, "150 to 175": 2, "175 to 200": 1, "200 to 225": 1, "over 225": 4}, "percent_of_heat_by_branch": {"1": 27, "2": 23, "3": 25, "4": 2, "5": 2, "6": 2, "7 to 72": 19}, "modes_that_carry_the_most_heat": [{"branch": 3, "at": "q = (1/5, 0, 0)", "equivalent_wavevectors": 6, "frequency_cm-1": 37, "speed_km_per_s": 4.3, "lifetime_ps": 10, "percent_of_heat": 8.2}, {"branch": 3, "at": "q = (1/5, 0, 1/9)", "equivalent_wavevectors": 12, "frequency_cm-1": 48, "speed_km_per_s": 4.4, "lifetime_ps": 5.5, "percent_of_heat": 7.3}, {"branch": 3, "at": "q = (0, 0, 1/9)", "equivalent_wavevectors": 2, "frequency_cm-1": 27, "speed_km_per_s": 4.4, "lifetime_ps": 29, "percent_of_heat": 6.8}, {"branch": 1, "at": "q = (1/5, 0, 0)", "equivalent_wavevectors": 6, "frequency_cm-1": 22, "speed_km_per_s": 2.7, "lifetime_ps": 20, "percent_of_heat": 6.5}, {"branch": 1, "at": "q = (1/5, 0, 1/9)", "equivalent_wavevectors": 12, "frequency_cm-1": 23, "speed_km_per_s": 2.3, "lifetime_ps": 18, "percent_of_heat": 6.4}, {"branch": 2, "at": "q = (1/5, 0, 1/9)", "equivalent_wavevectors": 12, "frequency_cm-1": 28, "speed_km_per_s": 2.7, "lifetime_ps": 12, "percent_of_heat": 5.9}, {"branch": 2, "at": "q = (1/5, 0, 0)", "equivalent_wavevectors": 6, "frequency_cm-1": 22, "speed_km_per_s": 2.9, "lifetime_ps": 15, "percent_of_heat": 5.4}, {"branch": 1, "at": "q = (1/5, 0, 2/9)", "equivalent_wavevectors": 12, "frequency_cm-1": 35, "speed_km_per_s": 2.5, "lifetime_ps": 8.8, "percent_of_heat": 3.0}], "heat_capacity_weighted_anharmonic_linewidth_percent_of_frequency": 4.2, "cubic_forces_at_classical_thermal_displacements_percent_of_harmonic": 24, "four_phonon_percent_of_heat_carrying_phonons_scattering": 10, "tunnelling_percent_of_conductivity": 25}, "structure": {"cell": {"a": 10.251, "c": 6.116}, "sites": [["La", "6c", 0.1396, 0.376, 0], ["Mg", "2a", 0, 0, 0.2909], ["Al", "2b", "1/3", "2/3", 0.4201], ["S", "2b", "1/3", "2/3", 0.7834], ["S", "6c", 0.0886, 0.234, 0.5473], ["S", "6c", 0.1031, 0.5833, 0.2743]], "relaxed_in": "r²SCAN", "starting_structure": "a calculated one from the Materials Project"}, "ground_state": {"method": "r²SCAN", "program": "dft", "energy_above_hull_meV_per_atom": 0, "magnetic_order": "none"}, "notes_on_the_results": {"notes": ["The conductivity would be 9% higher without four-phonon scattering, and unchanged in the relaxation-time approximation.", "Our own correction for the longest sound waves, which phono3py's mesh samples poorly, gives 15% of the conductivity.", "Tunnelling isn't calculated again for the mean values without four-phonon scattering, with one isotope of each element and in grains, but is held at 0.29 W/(m K).", "By the fitted force constants, the lowest optical mode at Γ is 53 cm⁻¹, moving the atoms mostly perpendicular to c, with 81% of its kinetic energy on La and 17% on S (12% on S2); and the lowest mode of the waves that double the cell, at M, is 44 cm⁻¹, moving the atoms mostly perpendicular to c, with 78% of its kinetic energy on La and 19% on S.", "At 600 K its phonons are strongly damped. Heat then also shifts their frequencies, which is left out, and can change the value by a third or more.", "A separate calculation of its harmonic spectrum, by frozen waves, found no imaginary mode at its own wavevectors."]}, "run_times": {"this_property": ["Drawing of randomly displaced supercells: 2 s on 4 vCPUs (Intel Xeon).", "r²SCAN single point, 62 runs: from 14 s (72 atoms, 3 k-points) to 81 s (120 atoms, 9 k-points) on 16 vCPUs (AMD EPYC), summing to 30 min.", "r²SCAN DFPT permittivity and Born charges with their ground state (24 atoms, 36 k-points, further k-points of its own for the field's response): 21 s on 16 vCPUs (AMD EPYC).", "phono3py and FourPhonon, phonon Boltzmann transport with three-phonon scattering and randomly sampled four-phonon processes, after a fit of force constants to given forces (24 atoms, 225 three-phonon q-points): 2.7 min on 16 vCPUs (AMD EPYC).", "Together these used 8.7 vCPU-hours."]}}